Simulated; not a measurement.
{"formula": "Co3IrSb12", "space_group": "R-3", "property": "band gap", "method": {"name": "HSE06, without phonons or spin–orbit coupling, but for the values that name the coupling", "program": "dft", "known_error": "In our tests on eight compounds of Cr, Fe, Co or Ni without moments, HSE06's gap was always wider than the measured one, by 0.5 to 2.3 eV, about as much as it lay above plain r²SCAN's."}, "notes": ["If this gap lies between the filled and the empty d levels of Co, HSE06 may overstate it, since in pyrite it sets such levels over 1 eV farther apart than GW does (Zhang and Jiang, 2021, Front. Chem. 9, 747972).", "The change that spin–orbit coupling makes to the gap is from HSE06 made self-consistent with it.", "The remaining notes are on the crystal's structure and ground state.", "r²SCAN puts the magnetic metals Cr, Fe and Co too low in energy beside many of their compounds, so one that has been made can seem unstable, most of all where that element is among its competing phases."], "structure": {"cell": {"a": 12.934, "c": 7.879}, "sites": [["Co", "9d", 0.5, 0, 0.5], ["Ir", "3b", 0, 0, 0.5], ["Sb", "18f", 0.0065, 0.1753, 0.3245], ["Sb", "18f", 0.0583, 0.783, 0.117]], "relaxed_in": "r²SCAN", "starting_structure": "a guess, made by putting other elements into another crystal's structure, and relaxing or resizing it with learned potentials"}, "values": {"band_gap_eV": 0.53, "gap_type": "direct", "valence_top_at": "Γ", "conduction_bottom_at": "Γ", "least_direct_gap_eV": 0.53, "band_gap_with_spin_orbit_eV": 0.52, "least_direct_gap_with_spin_orbit_eV": 0.52}, "ground_state": {"method": "r²SCAN", "program": "dft", "energy_above_hull_meV_per_atom": 6, "band_gap_eV": 0.18, "band_gap_with_spin_orbit_eV": 0.17, "magnetic_order": "none"}, "notes_on_the_results": {"notes": ["The coupling changes the ground state's gap by at most a third, and on average narrows its direct gaps by under a third of the least one, so the bands are taken not to be inverted by it."]}, "run_times": {"this_property": ["HSE06 single point with band energies, 4 runs (16 atoms): from 55 s (3×3×3 k-mesh, bands at 3 k-points) to 3.2 min (54 k-points, bands at 3 k-points) on 16 vCPUs (Intel Xeon), summing to 6.9 min.", "HSE06+SOC single point (16 atoms, 3×3×3 k-mesh): 3.4 min on 32 vCPUs (Intel Xeon).", "HSE06+SOC single point with band energies (16 atoms, 3×3×3 k-mesh, bands at 3 k-points): 7.5 min on 32 vCPUs (Intel Xeon).", "Together these used 7.7 vCPU-hours."]}}